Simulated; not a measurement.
{"formula": "MnAl5", "space_group": "I4/mcm", "property": "altermagnetism and spin splitting", "method": {"name": "r²SCAN", "program": "dft", "known_error": "Its classing of a given order agreed with a second analysis for all 137 antiferromagnets in our tests, so it is as sure as the calculated order and structure."}, "notes": ["In the calculated order, spins are opposed in all of the Mn–Mn pairs at 4.46 Å and in none at 4.93 Å. The real crystal's pattern can be another.", "The remaining notes are on the crystal's structure and ground state.", "r²SCAN can give a metal moments that are too large, or that the real one lacks, and can choose the wrong order."], "values": {"is_altermagnet": false, "largest_spin_moment_within_a_sphere_μB": 2.31}, "structure": {"cell": {"a": 6.303, "c": 9.858}, "sites": [["Mn", "4a", 0, 0, 0.25], ["Al", "4c", 0, 0, 0], ["Al", "16l", 0.1601, 0.6601, 0.1445]], "relaxed_in": "r²SCAN", "starting_structure": "a calculated one from the Alexandria database"}, "ground_state": {"method": "r²SCAN", "program": "dft", "energy_above_hull_meV_per_atom": 89, "magnetic_order": "antiferromagnetic"}, "notes_on_the_results": {"notes": ["It isn't an altermagnet, since a translation takes one spin's atoms to the other's, which makes the two spins' bands the same at every k-point. None of the orders that were searched is one."]}}